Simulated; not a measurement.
{"formula": "MgZnSi2As4", "space_group": "I-4", "property": "phonon spectrum", "method": {"name": "harmonic phonons by finite displacements in r²SCAN", "program": "The DFT code for the forces and phonopy 4.13 for the interpolation, with our own scripts for the force constants and sums", "known_error": "In our tests of r²SCAN on insulators without moments, the highest optical frequency at Γ, without any longitudinal shift, was typically 1.3% from the measured one (91 crystals) and the entropy at 298 K 1.2% (62), with nine in ten within about 6 and 4%, but one soft polar mode was 30% too low."}, "notes": ["The force constants are from frozen waves at 4 distinct wavevectors, on a superlattice that is at least 11 Å across.", "The LO–TO splitting is from Born charges and ε∞ found by perturbation theory with r²SCAN.", "The optical frequencies at Γ are without the shift of the longitudinal modes.", "The sums over the modes are given whether or not the crystal survives to each temperature, and leave out anharmonicity and thermal expansion.", "An instability between the calculated wavevectors could be missed, as could a weak one to a uniform strain.", "The Debye temperature is that of a Debye spectrum with the same mean frequency, and can lie far from the usual one, which rests on the sound waves.", "The dispersion's lines are in the reciprocal axes of the conventional cell, and run from Γ up to the wave that doubles the primitive cell. A point with * is interpolated, which is least sure for the lowest branches, and can make a real mode imaginary. At ζ = 0 the longitudinal modes have their shift for that direction.", "Wavevectors q are in the reciprocal axes of the conventional cell.", "The remaining notes are on the crystal's structure and ground state.", "The gap in r²SCAN is typically 20 to 30% too narrow, by our tests."], "structure": {"cell": {"a": 5.742, "c": 10.893}, "sites": [["Mg", "2a", 0, 0, 0], ["Zn", "2c", 0, 0.5, 0.25], ["Si", "2b", 0, 0, 0.5], ["Si", "2d", 0, 0.5, 0.75], ["As", "8g", 0.2253, 0.2425, 0.6282]], "relaxed_in": "r²SCAN", "starting_structure": "a calculated one from the Open Quantum Materials Database"}, "values": {"has_imaginary_modes": false, "highest_frequency_cm-1": 420, "optical_frequencies_at_gamma_cm-1": [80, 80, 108, 132, 136, 136, 186, 197, 201, 201, 221, 223, 307, 307, 307, 368, 371, 371, 392, 392, 392], "highest_longitudinal_frequency_at_gamma_cm-1": 408, "frequencies_at_zone_boundary_cm-1": {"q = (1/2, 1/2, 0)": [65, 65, 70, 72, 82, 88, 116, 127, 173, 173, 200, 204, 206, 220, 220, 306, 309, 311, 374, 378, 387, 389, 396, 403], "q = (1/2, 0, 1/2)": [66, 76, 83, 89, 104, 115, 126, 139, 146, 154, 172, 190, 208, 222, 225, 290, 314, 316, 359, 373, 381, 386, 395, 410], "q = (0, 0, 1)": [66, 66, 84, 84, 85, 101, 103, 103, 142, 151, 204, 204, 213, 213, 225, 306, 309, 309, 369, 369, 380, 399, 420, 420]}, "dispersion_cm-1": {"(ζ, 0, 0)": {"ζ = 0": [0, 0, 0, 80, 80, 108, 132, 136, 136, 186, 197, 201, 206, 221, 223, 307, 307, 312, 368, 371, 373, 392, 392, 408], "ζ = 1/4*": [44, 47, 68, 83, 89, 104, 123, 134, 140, 173, 191, 196, 214, 218, 223, 295, 313, 315, 363, 373, 377, 386, 392, 408], "ζ = 1/2*": [70, 75, 81, 88, 106, 115, 121, 136, 144, 156, 179, 188, 205, 222, 225, 290, 314, 317, 359, 373, 381, 385, 394, 411], "ζ = 3/4*": [71, 77, 81, 88, 97, 103, 108, 118, 150, 158, 185, 198, 207, 221, 223, 298, 312, 314, 369, 372, 376, 391, 410, 417], "ζ = 1": [66, 66, 84, 84, 85, 101, 103, 103, 142, 151, 204, 204, 213, 213, 225, 306, 309, 309, 369, 369, 380, 399, 420, 420]}, "(ζ, ζ, 0)": {"ζ = 0": [0, 0, 0, 80, 80, 108, 132, 136, 136, 186, 197, 201, 206, 221, 223, 307, 307, 312, 368, 371, 373, 392, 392, 408], "ζ = 1/8*": [30, 34, 52, 80, 86, 105, 125, 136, 138, 179, 195, 202, 207, 219, 225, 301, 307, 316, 365, 372, 375, 389, 393, 407], "ζ = 1/4*": [53, 65, 76, 84, 96, 101, 115, 127, 138, 175, 195, 200, 209, 218, 225, 297, 309, 318, 365, 374, 381, 385, 397, 401], "ζ = 3/8*": [66, 71, 74, 77, 89, 95, 106, 132, 148, 186, 192, 202, 211, 219, 220, 301, 310, 314, 370, 377, 384, 390, 395, 401], "ζ = 1/2": [65, 65, 70, 72, 82, 88, 116, 127, 173, 173, 200, 204, 206, 220, 220, 306, 309, 311, 374, 378, 387, 389, 396, 403]}, "(0, 0, ζ)": {"ζ = 0": [0, 0, 0, 80, 80, 108, 132, 136, 136, 186, 197, 201, 201, 221, 226, 307, 307, 312, 371, 371, 380, 392, 392, 398], "ζ = 1/4*": [20, 20, 38, 81, 81, 106, 127, 131, 131, 189, 199, 202, 202, 215, 228, 307, 307, 311, 370, 370, 380, 396, 396, 399], "ζ = 1/2*": [41, 41, 72, 81, 81, 102, 117, 122, 122, 189, 200, 203, 203, 212, 228, 308, 308, 309, 369, 369, 380, 399, 407, 407], "ζ = 3/4*": [59, 59, 81, 81, 85, 104, 110, 110, 119, 172, 204, 204, 206, 216, 226, 307, 309, 309, 369, 369, 380, 399, 416, 416], "ζ = 1": [66, 66, 84, 84, 85, 101, 103, 103, 142, 151, 204, 204, 213, 213, 225, 306, 309, 309, 369, 369, 380, 399, 420, 420]}}, "density_of_states": {"bin_width_cm-1": 25, "percent_of_modes": [0, 1, 8, 11, 10, 5, 4, 9, 11, 2, 0, 3, 10, 0, 7, 13, 5]}, "mean_frequency_cm-1": 222, "mean_frequency_by_element_cm-1": {"Mg": 261, "Zn": 140, "Si": 337, "As": 175}, "debye_temperature_of_the_mean_frequency_K": 425, "widest_gap_cm-1": 61, "branch_groups": [{"branches": 15, "range_cm-1": [0, 228], "kinetic_energy_percent": {"As": 68, "Zn": 20}}, {"branches": 3, "range_cm-1": [289, 318], "kinetic_energy_percent": {"Mg": 74, "As": 24}}, {"branches": 6, "range_cm-1": [359, 420], "kinetic_energy_percent": {"Si": 81, "As": 18}}], "zero_point_energy_meV_per_atom": 41.2, "vibrational_free_energy_meV_per_atom": {"50 K": 41, "100 K": 38, "200 K": 22, "298 K": -4, "600 K": -123, "1000 K": -339}, "vibrational_entropy_J_per_K_mol_atoms": {"50 K": 3.0, "100 K": 9.3, "200 K": 20.6, "298 K": 29.0, "600 K": 45.4, "1000 K": 57.9}, "isochoric_heat_capacity_J_per_K_mol_atoms": {"50 K": 5.9, "100 K": 12.7, "200 K": 19.7, "298 K": 22.2, "600 K": 24.2, "1000 K": 24.7}, "isochoric_specific_heat_at_298_K_J_per_g_K": 0.399, "mean_on_site_force_constant_N_per_m": {"Mg": 109, "Zn": 91, "Si": 207, "As": 172}, "rms_displacement_along_one_axis_at_298_K_Å": {"Mg": 0.11, "Zn": 0.109, "Si": 0.087, "As": 0.089}, "rms_displacement_along_one_axis_at_0_K_Å": {"Mg": 0.059, "Zn": 0.049, "Si": 0.049, "As": 0.042}, "rms_displacement_by_axis_at_298_K_Å": {"Mg": {"c": 0.116, "perpendicular to c": 0.106}, "Zn": {"c": 0.112, "perpendicular to c": 0.108}, "Si": {"c": 0.085, "perpendicular to c": 0.087}, "As": {"c": 0.092, "perpendicular to c": 0.088}}}, "ground_state": {"method": "r²SCAN", "program": "dft", "energy_above_hull_meV_per_atom": 14, "magnetic_order": "none"}, "notes_on_the_results": {"notes": ["The zone's boundary is listed only where a wave doubles the cell. The softest mode there has 54% of its kinetic energy on As and 39% on Zn, and moves the atoms mostly perpendicular to c. Zn moves furthest."]}, "run_times": {"this_property": ["r²SCAN single point, 15 runs (8 atoms, 128 k-points): 16 to 38 s each on 4 vCPUs (AMD EPYC), summing to 7.1 min.", "r²SCAN single point, 44 runs (16 atoms, 64 k-points): 14 to 27 s each on 16 vCPUs (AMD EPYC), summing to 13 min.", "r²SCAN DFPT permittivity and Born charges with their ground state (8 atoms, 128 k-points, further k-points of its own for the field's response): 47 s on 16 vCPUs (AMD EPYC).", "phonopy, phonon spectrum and thermal properties from given force constants (8 atoms): 2 s on 4 vCPUs (AMD EPYC).", "phonopy, phonon density of states from given force constants (8 atoms): 2 s on 4 vCPUs (AMD EPYC).", "phonopy, phonon dispersion from given force constants (8 atoms): 1 s on 4 vCPUs (AMD EPYC).", "Together these used 4.3 vCPU-hours."]}}